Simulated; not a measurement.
{"formula": "CuGaTeS", "space_group": "Cc", "property": "point defect", "of": {"defect": "Te on S's site"}, "method": {"name": "r²SCAN supercell at one k-point, searched from several starting structures in PBEsol, corrected for its size, and set against HSE06's band edges", "program": "VASP 6.6.1, with our DFT code for the band edges and the permittivity, and pydefect 0.10.1 for the correction"}, "notes": ["Charges from +2 to −2 were calculated, in a supercell of 48 atoms whose images lie 10.6 Å apart. There, at one mean-value k-point, away from Γ, VASP relaxed 15 defect structures with PBEsol, and then, with r²SCAN, the best at each charge that the defect held. A relaxation stops, often at its first step in the second functional, once it is predicted to gain under 4 meV more in the first or 8 meV in the second, and that gain is counted. One that runs out of steps may have up to 50 meV left. The size correction (after Kumagai and Oba) uses a static permittivity of 11.8 to 12.9 by axis.", "The band edges are HSE06's, by our DFT code, 1.6 eV apart. Aligned by the mean electrostatic potential, HSE06's valence-band top lies 0.53 eV below r²SCAN's, and its conduction-band bottom 0.17 eV above r²SCAN's, whose gap is 0.92 eV with the supercell's settings. These values leave out spin–orbit coupling, which narrows the ground state's gap by 0.03 eV. Unless it is said below, a deep level stays put while those edges move, so its depth changes by that edge's shift.", "An electron that might trap itself beside it wasn't sought. Only the nearest neighbours are listed, so longer bonds may be left out.", "The remaining notes are on the crystal's structure and ground state.", "r²SCAN puts Cu's and Ag's filled d levels too high, so such a compound's gap is typically 0.6 to 1.1 eV too narrow, and can close."], "caution": "Some of these results are doubtful; see the notes after them.", "structure": {"cell": {"a": 8.021, "b": 8.025, "c": 6.854, "beta": 124.91}, "sites": [["Cu", "4a", 0, 0.1517, 0], ["Ga", "4a", 0.0433, 0.3916, 0.4996], ["Te", "4a", 0.1456, 0.1189, 0.7502], ["S", "4a", 0.1524, 0.3752, 0.2495]], "relaxed_in": "r²SCAN", "starting_structure": "a calculated one from the Open Quantum Materials Database"}, "values": {"stable_charges": null, "transition_levels": null, "formation_energy_with_fermi_level_at_valence_band_top_eV": null, "formation_energy_with_fermi_level_in_mid_gap_eV": null}, "ground_state": {"method": "r²SCAN", "program": "our DFT code", "energy_above_hull_meV_per_atom": 40, "magnetic_order": "none"}, "notes_on_the_results": {"notes": ["The defect's levels aren't settled, since at a charge of −2 the whole cell rearranged. Started from the same rearrangement, the perfect supercell gains nothing that matters in PBEsol, so the rearrangement is the defect's own, and reaches too far for this cell.", "The study goes on without counting those runs of the defect, so none of the numbers below is settled. That leaves no calculated state at a charge of −2, though one there may be stable. It may lie far lower, so any formation energy below may be far too high, and any charge beyond those that were calculated is a guess. The states that are counted give no level in the gap.", "At a charge of 0, it has 2 Cu at 2.54 Å and 2 Ga at 2.58 Å, where S had 2 Cu at 2.29 Å and 2 Ga at 2.34 Å.", "Formation energy, not settled: 0.12 eV with the Fermi level in mid-gap (0.12 eV at the valence-band top and 0.12 eV at the conduction-band bottom), under the conditions of growth that favour the defect most, with chemical potentials, counted from the elements at 0 K, of 0.00 eV for Te and −0.73 eV for S, in equilibrium with solid CuGaS₂ from the Materials Project and solid CuGaTe₂ from the Materials Project. These energies put the crystal 40 meV per atom above its competing phases of other formulas, so it is taken as level with them, which narrows the chemical potentials' range or fixes them.", "At a charge of −2 at least one starting structure didn't settle, or rearranged the whole cell, and is left out.", "These further numbers aren't settled. A state at a charge of −2 isn't counted, since the whole cell rearranged. If it is counted, then by r²SCAN's own states, at 0 and −2, the uncounted state at a charge of −2 misses being stable by 0.34 eV."], "on_the_method": {"known_error": "This sort of defect wasn't checked systematically, but donors' levels deeper than 0.1 eV were 0.4 eV from measured ones on average, and anion vacancies' 0.6 eV; formation energies were 0.5 eV off for Schottky and Frenkel pairs, nearly all in halides, and a like calculation of neutral oxygen vacancies was 0.8 eV off."}}, "run_times": {"this_property": ["Our DFT code, r²SCAN single point (8 atoms, 60 k-points): 13 s on 4 vCPUs (AMD EPYC).", "Our DFT code, HSE06 single point with band energies (8 atoms, 80 k-points, bands at 4 k-points): 2.7 min on 16 vCPUs (AMD EPYC).", "Our DFT code, r²SCAN single point with band energies (8 atoms, 5×5×5 k-mesh, bands at 4 k-points): 18 s on 4 vCPUs (AMD EPYC).", "Our DFT code, r²SCAN DFPT Γ-point phonons, permittivity and Born charges with their ground state (8 atoms, 128 k-points, further k-points of its own for the field's response): 3.0 min on 16 vCPUs (AMD EPYC).", "pydefect, finite-size charge corrections, 13 runs: 2 s each on 4 vCPUs (AMD EPYC), summing to 26 s.", "Its runs, timed or not, include those on the perfect crystal, and any on an element, but not those behind its hull of competing phases."]}}